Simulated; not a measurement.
{"formula": "Mg8PdPt2", "space_group": "Immm", "property": "relaxed structure and formation energy", "method": {"name": "r²SCAN", "program": "our DFT code", "known_error": "On alloys and other crystals with few anions or none in our tests, it missed measured formation enthalpies by 0.05 eV per atom and volumes by 1.5% on average. Its competing phases and elements may have used any of our builds. Put on one zero, their energies agreed within 0.13 meV per atom in nine of ten, but about one magnetic run in fifty ended in another state."}, "notes": ["A learned potential took the relaxation's first steps, and DFT finished it. No distortion of lower symmetry was looked for, except any that an order of spins or orbitals brings, so the crystal may be unstable against one.", "The values with spin–orbit coupling rest on a further run, with no atom moved. All the others leave it out. In our tests on six compounds, our DFT code and VASP differed by 0.01 eV per atom on average in the coupling's effect on the formation energy.", "The hull is built from a list of measured and predicted phases of these elements, in the same method. Most of those were relaxed by a learned potential and then loosely by DFT, which in a few left the potential's cell as it was.", "In our tests the cohesive energies of 22 transition metals missed by 0.4 eV per atom on average, and a compound carries its elements' errors in proportion.", "The states at the Fermi level are averaged over about 0.1 eV.", "A label such as Mg1 counts that element's sites, in the structure's order.", "The formation energy is relative to hcp Mg, fcc Pd (ferromagnetic in r²SCAN, unlike the real metal; the moments lower that metal by about 10 meV per Pd atom) and fcc Pt.", "Our list of phases has no other structure of this formula, so none was compared."], "structure": {"cell": {"a": 4.383, "b": 7.3, "c": 12.519}, "sites": [["Mg", "4g", 0, 0.3096, 0], ["Mg", "4i", 0, 0, 0.1451], ["Mg", "8l", 0, 0.2188, 0.3414], ["Pd", "2b", 0, 0.5, 0.5], ["Pt", "4j", 0.5, 0, 0.3081]], "relaxed_in": "r²SCAN", "before_relaxation": {"source": "a calculated one from the Alexandria database", "space_group": "Immm", "cell": {"a": 4.385, "b": 7.393, "c": 12.592}, "sites": [["Mg", "4g", 0, 0.3103, 0], ["Mg", "4i", 0, 0, 0.145], ["Mg", "8l", 0, 0.2178, 0.3417], ["Pd", "2b", 0, 0.5, 0.5], ["Pt", "4j", 0.5, 0, 0.3071]]}}, "values": {"formation_energy_eV_per_atom": -0.561, "energy_above_hull_meV_per_atom": 34, "cohesive_energy_eV_per_atom": 3.21, "band_gap_eV": 0.0, "states_at_fermi_level_per_eV_per_atom": 0.3, "unenhanced_sommerfeld_coefficient_mJ_per_K2_per_mol_of_atoms": 0.72, "density_g_per_cm3": 5.73, "volume_Å3_per_atom": 18.21, "magnetic_order": "none", "formation_energy_with_spin_orbit_eV_per_atom": -0.547, "band_gap_with_spin_orbit_eV": 0.0, "states_at_fermi_level_with_spin_orbit_per_eV_per_atom": 0.31, "dimensions_of_bonding": 3, "is_polar": false, "nearest_neighbours_Å": {"Mg–Pt": 2.74, "Mg–Pd": 2.85}, "neighbours": {"Mg1": "2 Pt at 2.78 Å, 7 Mg (1 at 2.78, 2 at 2.90 and 4 at 2.96 Å) and 2 Pd at 3.15 Å", "Mg2": "2 Pd at 2.85 Å, 8 Mg (2 at 2.90, 2 at 2.93 and 4 at 3.01 Å) and 2 Pt at 2.99 Å [cuboctahedron]", "Mg3": "3 Pt (2 at 2.74 and 1 at 2.78 Å), 1 Pd at 2.86 Å and 8 Mg at 2.93 to 3.20 Å", "Pd": "12 Mg (4 at 2.85, 4 at 2.86 and 4 at 3.15 Å) [cuboctahedron]", "Pt": "10 Mg (4 at 2.74, 4 at 2.78 and 2 at 2.99 Å)"}, "shortest_distances_of_other_pairs_Å": {"Pd–Pt": 3.86}, "lowest_mixture_of_other_formulas": [{"formula": "Mg3Pt", "space_group": "P6_3cm", "share_of_atoms": 0.727, "formation_energy_eV_per_atom": -0.62, "structure_is_from": "the Materials Project"}, {"formula": "Mg2Pd", "space_group": "Fd-3m", "share_of_atoms": 0.273, "formation_energy_eV_per_atom": -0.528, "structure_is_from": "the Materials Project"}], "energy_above_that_mixture_meV_per_atom": 34}, "notes_on_the_results": {"notes": ["The relaxed crystal is itself among the listed phases, one from Alexandria.", "No moments survive from a start with parallel spins."]}, "run_times": {"relaxation_and_ground_state": ["The learned potential PET-MAD, first guess at the structure, which DFT may not use (11 atoms): 18 s on 4 vCPUs (AMD EPYC).", "Our DFT code, r²SCAN single point, 4 runs (11 atoms): from 13 s (192 k-points, light settings) to 27 s (480 k-points) on 4 vCPUs (AMD EPYC), summing to 75 s.", "Our DFT code, r²SCAN relaxation, 2 runs (11 atoms): 8 s (192 k-points, 5 steps) and 17 s (480 k-points, 6 steps) on 16 vCPUs (AMD EPYC).", "Our DFT code, r²SCAN single point with band energies (11 atoms, 240 k-points, bands at 193 k-points): 9 s on 16 vCPUs (AMD EPYC).", "Our DFT code, r²SCAN single point with density of states (11 atoms, 135 k-points, 1,080-point k-mesh for the density of states): 10 s on 16 vCPUs (AMD EPYC).", "Our DFT code, r²SCAN+SOC single point with density of states (11 atoms, 135 k-points, 1,080-point k-mesh for the density of states): 32 s on 16 vCPUs (AMD EPYC).", "Together these used 26 vCPU-minutes."]}}